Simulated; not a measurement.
{"formula": "MgZn2Se3", "space_group": "Cc", "property": "Seebeck coefficient against doping and temperature", "of": {"carriers": "electrons"}, "method": {"name": "Boltzmann equation at a constant relaxation time, on r²SCAN's bands with spin–orbit coupling", "program": "The DFT code and BoltzTraP2 26.3.1"}, "notes": ["BoltzTraP2 interpolated the bands from 177 k-points that symmetry leaves distinct, and misses further points near the edges by about 1 meV.", "Each mass is that of one parabolic band with as many electrons and the same conductivity or Seebeck coefficient.", "The values without an axis are for grains of all orientations side by side. In so low a symmetry the axes are the conductivity's principal ones, which are found anew at each doping and temperature.", "While one sign of carrier conducts, the coefficient depends on how the relaxation time changes with energy, and not on its length. The second set of values has scattering in proportion to the density of states, which in doped crystals missed measurements by more, nearly always falling short, and sometimes had the wrong sign.", "The highest power factor is sought among the dopings of 10¹⁷ to 10²¹ per cm³ that give the coefficient the carriers' own sign, and leave the Fermi level within 0.5 eV of the gap.", "Doping only moves the Fermi level in the static crystal's bands, which is crude at 10²¹ per cm³. Phonon drag and polarons are left out, and whether the crystal can be so doped or so heated isn't calculated.", "The remaining notes are on the crystal's structure and ground state.", "The gap in r²SCAN is typically 20 to 30% too narrow, by our tests."], "caution": "Some of these results are doubtful; see the notes after them.", "values": {"net_doping_per_cm3": [1e+18, 1e+19, 1e+20, 1e+21], "seebeck_coefficient_microvolt_per_K": {"300 K": [-262, -99, -26, null], "600 K": [-352, -168, -52, null], "900 K": [-407, -217, -76, null]}, "seebeck_coefficient_with_scattering_by_density_of_states_microvolt_per_K": {"300 K": [-213, -64, -9, null], "600 K": [-298, -121, -19, null], "900 K": [-350, -162, -32, null]}, "seebeck_coefficient_by_axis_microvolt_per_K": {"best conducting": {"300 K": [-262, -99, -26, null], "600 K": [-352, -169, -52, null], "900 K": [-407, -218, -77, null]}, "second": {"300 K": [-262, -99, -26, null], "600 K": [-352, -168, -52, null], "900 K": [-407, -217, -76, null]}, "third": {"300 K": [-262, -99, -26, null], "600 K": [-352, -168, -51, null], "900 K": [-407, -217, -76, null]}}, "conductivity_over_relaxation_time_1e18_per_ohm_m_s": {"300 K": [0.17, 1.6, 12, null], "600 K": [0.16, 1.5, 12, null], "900 K": [0.15, 1.4, 12, null]}, "conductivity_over_relaxation_time_by_axis_1e18_per_ohm_m_s": {"best conducting": {"300 K": [0.17, 1.6, 13, null], "600 K": [0.16, 1.6, 12, null], "900 K": [0.15, 1.5, 12, null]}, "second": {"300 K": [0.17, 1.6, 12, null], "600 K": [0.16, 1.5, 12, null], "900 K": [0.15, 1.4, 12, null]}, "third": {"300 K": [0.16, 1.5, 12, null], "600 K": [0.15, 1.5, 12, null], "900 K": [0.14, 1.4, 11, null]}}, "fermi_level_above_the_conduction_band_bottom_eV": {"300 K": [-0.01, 0.1, 0.41, null], "600 K": [-0.08, 0.07, 0.4, null], "900 K": [-0.17, 0.03, 0.38, null]}, "conductivity_mass_in_electron_masses": {"300 K": [0.17, 0.18, 0.23, null], "600 K": [0.18, 0.19, 0.24, null], "900 K": [0.19, 0.2, 0.24, null]}, "seebeck_mass_in_electron_masses": {"300 K": [0.16, 0.16, 0.19, null], "600 K": [0.17, 0.17, 0.19, null], "900 K": [0.17, 0.17, 0.19, null]}, "highest_power_factor_over_relaxation_time_1e10_W_per_m_K2_s": {"300 K": 1.6, "600 K": 4.4, "900 K": 7.9}, "doping_at_that_power_factor_per_cm3": {"300 K": 6e+18, "600 K": 2e+19, "900 K": 3e+19}, "seebeck_coefficient_at_that_power_factor_microvolt_per_K": {"300 K": -133, "600 K": -135, "900 K": -136}, "gap_of_these_bands_eV": 2.2}, "structure": {"cell": {"a": 7.051, "b": 12.238, "c": 7.042, "beta": 109.34}, "sites": [["Mg", "4a", 0, 0.0856, 0], ["Zn", "4a", 0.0007, 0.2527, 0.5005], ["Zn", "4a", 0.0019, 0.4172, 0.0005], ["Se", "4a", 0.37, 0.411, 0.1162], ["Se", "4a", 0.3714, 0.2432, 0.629], ["Se", "4a", 0.3861, 0.0824, 0.1296]], "relaxed_in": "r²SCAN", "starting_structure": "a calculated one from the Alexandria database"}, "ground_state": {"method": "r²SCAN", "program": "dft", "energy_above_hull_meV_per_atom": 13, "magnetic_order": "none"}, "notes_on_the_results": {"notes": ["The bands have a gap of 2.20 eV, against a gap of 2.31 eV without spin–orbit coupling.", "Within 0.3 eV of their bottom, the conduction bands have minima at Γ (one valley).", "A null Seebeck coefficient at one doping is where the Fermi level would lie over 0.5 eV beyond the gap, which wasn't calculated."], "on_the_method": {"known_error": "In our only tests with gaps over 1 eV in r²SCAN, on three oxides and TiCoSb, whose gaps reach 2.2 eV, it fell short of all 14 measured coefficients, typically by a third."}}, "run_times": {"this_property": ["r²SCAN+SOC single point with band energies, 4 runs (12 atoms, 36 k-points): from 21 s (bands at 5 k-points) to 1.8 min (bands at 111 k-points) on 16 vCPUs (AMD EPYC), summing to 3.8 min.", "BoltzTraP2, band interpolation and Boltzmann transport (12 atoms, 14 bands, 177 irreducible k-points): 17 s on 4 vCPUs (AMD EPYC).", "BoltzTraP2, band interpolation and search for valleys (12 atoms, 14 bands, 177 irreducible k-points): 12 s on 4 vCPUs (AMD EPYC).", "Together these used 63 vCPU-minutes."]}}